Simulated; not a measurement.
{"formula": "LaCeOs2P2O2", "space_group": "P4mm", "property": "magnetic ground state among collinear orders", "method": {"name": "r²SCAN", "program": "dft", "known_error": "On compounds of Ce, Yb and the actinides in our tests, it told rightly whether a magnet has a net moment or is an antiferromagnet in 29 of 41, and gave moments to 30 of 43 that have no magnetic order. Its competing phases and elements may have used any of our builds. Put on one zero, their energies agreed within 0.13 meV per atom in nine of ten, but about one magnetic run in fifty ended in another state."}, "notes": ["The moments are spins alone, and a site's is that within a sphere whose radius is about 0.4 of its atom's shortest bond.", "The values with spin–orbit coupling rest on a further run, with no atom moved and the spins started along c. All the others leave it out. A small change in Ce's spin doesn't show that the coupling matters little.", "r²SCAN leaves the 4f electron of trivalent Ce at the Fermi level, which can make an insulator a metal. A partly filled 4f shell has several states in r²SCAN, and a calculation can end in one that is up to 0.1 eV per atom above the lowest.", "r²SCAN can give a metal moments that are too large, or that the real one lacks, and can choose the wrong order.", "The moment on Ce is the spin alone, without the orbital moment, which opposes the spin and is usually larger."], "caution": "Some of these results are doubtful; see the notes after them.", "structure": {"cell": {"a": 4.048, "c": 8.276}, "sites": [["La", "1a", 0, 0, 0], ["Ce", "1b", 0.5, 0.5, 0.2937], ["Os", "2c", 0.5, 0, 0.6432], ["P", "1a", 0, 0, 0.5031], ["P", "1b", 0.5, 0.5, 0.7849], ["O", "2c", 0.5, 0, 0.1542]], "relaxed_in": "r²SCAN", "starting_structure": "a calculated one from the Open Quantum Materials Database"}, "values": {"magnetic_order": "antiferromagnetic", "kind_of_order_is_decided_in_this_method": false, "net_moment_μB_per_formula_unit": 0.0, "site_moments_μB": {"Ce": [0.68, -0.68]}, "with_spin_orbit": {"sizes_of_spin_moments_μB": {"Ce": 0.63}}, "without_it_on_the_same_k_points": {"sizes_of_spin_moments_μB": {"Ce": 0.63}}, "list_of_orders_from_another_structure_or_filling": [{"order": "the ground state's order (spins opposed in half of the Ce–Ce pairs at 4.05 Å and none at 8.22 Å)", "energy_meV_per_magnetic_atom": -53}, {"order": "spins opposed in half of the Ce–Ce pairs at 4.05 Å and all at 8.22 Å", "energy_meV_per_magnetic_atom": -53}, {"order": "spins opposed in all of the Ce–Ce pairs at 4.05 Å and all at 8.22 Å", "energy_meV_per_magnetic_atom": -2.0}, {"order": "parallel spins", "energy_meV_per_magnetic_atom": 0}]}, "ground_state": {"method": "r²SCAN", "program": "dft", "energy_above_hull_meV_per_atom": 0}, "notes_on_the_results": {"notes": ["By their coarse meshes of k-points, the list's energies can be several meV off.", "The magnetic order is undecided, since the lowest states are too close to rank with confidence. One of them has a net moment of 0.7 μB per formula unit, and the values are for another. Spins are opposed in half of the Ce–Ce pairs at 4.05 Å and in all at 5.72 Å. The spins form alternating (100) layers, 4.0 Å apart.", "This is the lowest state found from seven collinear starts. The list's distances and energies, per Ce, are from rougher runs with fewer k-points, on the structure to which parallel spins first relaxed. With the two compared states relaxed and with the full k-points, this state lies 1.0 meV per Ce below parallel spins. The list leaves out further states, from +0.1 up.", "Parallel spins gain 59 meV per Ce by a distortion that changes the crystal's symmetry, to which an opposed order led, and the comparison allows for that. Much of that gain may come from another filling of the f orbitals, and not from the atoms' moves.", "The list is from before parallel spins gained 59 meV per Ce, so its differences hold much of that gain, and aren't couplings of the spins."]}}